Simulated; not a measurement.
{"formula": "Cs2U3PuO12", "space_group": "R-3m", "property": "electric field gradients and quadrupole couplings", "method": {"name": "r²SCAN+U (U = 1 eV on uranium and 1 eV on Pu)", "program": "dft", "known_error": "In our tests on 74 crystals, none a known magnet or with a U, 83 quadrupole couplings lay typically 10% from the measured ones, but small ones can be far off, and in four salts with nearly degenerate d orbitals Fe's Mössbauer splittings were mostly 1.6 to 3 times too large."}, "notes": ["The gradients are for atoms at rest. Vzz is the tensor's principal value of largest size. A coupling is the size of eQVzz/h, for the isotope's tabulated quadrupole moment Q (Stone, IAEA, INDC(NDS)-0833, 2021). A site's number counts its element's sites in the structure's order.", "Spin–orbit coupling is left out, which can move the gradients at and beside U and Pu. In our tests it moved some heavy elements' by next to nothing, and Bi's in Bi₂Se₃ by over half.", "The gradients are those of the magnetic state, whose order, uneven filling of the orbitals or slight distortion can give a site a gradient or an asymmetry that the structure's symmetry forbids. Where it makes a site's atoms differ, the largest is given. An NQR line leaves out the hyperfine field of that order, which would split it.", "The remaining notes are on the crystal's structure and ground state.", "In our tests on UO₂, CeO₂ and CeF₃, the gap in r²SCAN+U was about 1 to 3 eV too narrow (against the measured gaps in Chen and Kaltsoyannis, J. Phys. Chem. C 126, 11426, 2022; Lukens et al., Chemical Science, 2023; and Itoh et al., Journal of Luminescence, 2009).", "With spin–orbit coupling a gap in r²SCAN+U is usually too narrow, so it needn't be nearer the real one than the gap without.", "r²SCAN+U can choose the wrong magnetic order, or give one to a crystal that really has none."], "caution": "Some of these results are doubtful; see the notes after them.", "structure": {"cell": {"a": 7.975, "c": 19.308}, "sites": [["Cs", "6c", 0, 0, 0.3792], ["U", "9d", 0.5, 0, 0.5], ["Pu", "3a", 0, 0, 0], ["O", "18h", 0.1268, 0.8732, 0.1862], ["O", "18h", 0.1318, 0.8682, 0.9342]], "relaxed_in": "r²SCAN+U (U = 1 eV on uranium and 1 eV on Pu)", "starting_structure": "a calculated one from the Alexandria database"}, "values": {"sites": {"Cs": {"Vzz_1e21_V_per_m2": 0.055, "asymmetry": 0.0, "isotope": "133Cs", "quadrupole_coupling_size_MHz": 0.0045, "highest_NQR_line_MHz": 0.001}, "U": {"Vzz_1e21_V_per_m2": null}, "Pu": {"Vzz_1e21_V_per_m2": null}, "O1": {"Vzz_1e21_V_per_m2": 2.38, "asymmetry": 0.87, "Vzz_axis": "at right angles to c", "isotope": "17O", "quadrupole_coupling_size_MHz": 1.47, "highest_NQR_line_MHz": 0.398}, "O2": {"Vzz_1e21_V_per_m2": 2.21, "asymmetry": 0.75, "Vzz_axis": "towards a neighbouring U", "isotope": "17O", "quadrupole_coupling_size_MHz": 1.37, "highest_NQR_line_MHz": 0.378}}}, "ground_state": {"method": "r²SCAN+U", "program": "dft", "energy_above_hull_meV_per_atom": 32, "magnetic_order": "ferromagnetic", "kind_of_order_is_decided_in_this_method": false}, "notes_on_the_results": {"notes": ["In 10²¹ V/m², Vzz comes out as −12.1 (asymmetry 0.70) at U and −15.2 (asymmetry 0.00) at Pu. That isn't given as a value, since the f shell may be partly filled, and this calculation can't be relied on for which of its orbitals are filled.", "By Löwdin's projections, O1's p orbital along the axis of Vzz holds 1.50 electrons, and the two across it 1.62 each on average; O2's p orbital along the axis of Vzz holds 1.50 electrons, and the two across it 1.61 each on average. These counts move charge from anions to cations, so they compare only between sites with like neighbours, and to about 0.03 electron. In our tests an imbalance of under 0.2 electron followed the gradient poorly.", "Where the asymmetry is near 1, Vzz's sign and axis say little.", "The remaining notes are on the crystal's structure and ground state.", "The ground state's moments on plutonium are the spins alone, without the orbital moments that spin–orbit coupling brings. The real moments on plutonium, and their order, may be quite different, or they may vanish.", "The magnetic order is undecided, since the lowest states are too close to rank with confidence. The spins lie 7.9 Å or more apart and hardly couple, so they would be paramagnetic at all but the lowest temperatures.", "The electrons with a U may settle in several states, and this is the lowest that a search found in this cell."]}, "run_times": {"this_property": ["r²SCAN+U single point with electric field gradients (18 atoms, 128 k-points, spin-polarised): 27 s on 16 vCPUs (Intel Xeon).", "r²SCAN+U single point (18 atoms, 128 k-points, spin-polarised): 47 s on 16 vCPUs (Intel Xeon).", "Together these used 20 vCPU-minutes."]}}